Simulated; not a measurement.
{"formula": "RbI3", "space_group": "Pnma", "property": "effective masses", "method": {"name": "r²SCAN+rVV10 without spin–orbit coupling or phonons, as the bare bands' conductivity masses, averaged over each edge's carriers at 300 K", "program": "The DFT code and BoltzTraP2 26.3.1", "known_error": "We have no test on bands as narrow as its holes', whose masses depend strongly on the functional, and whose real carriers often hop as small polarons, while in our tests the electrons' masses of 12 semiconductors were 8% off HSE06's."}, "notes": ["A carrier's mass is the harmonic mean over directions.", "The distance to the next band is the least at one k-point, among the states within 0.1 eV of the edge.", "Spin–orbit coupling on its heavy atoms can change the masses markedly.", "Coordinates of k are in the reciprocal axes of the conventional cell.", "The remaining notes are on the crystal's structure and ground state.", "The gap of a halide in r²SCAN+rVV10 is typically 25 to 35% too narrow, by our tests.", "With spin–orbit coupling a gap in r²SCAN+rVV10 is usually too narrow, so it needn't be nearer the real one than the gap without."], "structure": {"cell": {"a": 10.742, "b": 6.556, "c": 9.73}, "sites": [["Rb", "4c", 0.1695, 0.25, 0.0272], ["I", "4c", 0.1253, 0.25, 0.5443], ["I", "4c", 0.3428, 0.25, 0.3468], ["I", "4c", 0.4228, 0.25, 0.7625]], "relaxed_in": "r²SCAN+rVV10", "starting_structure": "a calculated one from the Materials Project"}, "values": {"electron_mass_mₑ": 1.8, "electron_masses_by_direction_mₑ": {"along a": 1.2, "along c": 1.6, "along b": 4.4}, "electron_density_of_states_mass_mₑ": 5.0, "effective_density_of_conduction_states_at_300_K_per_cm3": 2.8e+20, "conduction_bottom_at": "zone-boundary point k = (0, 0, 0.5)", "distance_to_the_next_conduction_band_eV": 0.0, "hole_mass_mₑ": 3.1, "hole_masses_by_direction_mₑ": {"along a": 2.1, "along b": 3.5, "along c": 4.8}, "hole_density_of_states_mass_mₑ": 5.3, "effective_density_of_valence_states_at_300_K_per_cm3": 3.1e+20, "valence_top_at": "near k = (0, 0.3, 0)", "distance_to_the_next_valence_band_eV": 0.0}, "ground_state": {"method": "r²SCAN+rVV10", "program": "dft", "energy_above_hull_meV_per_atom": 0, "magnetic_order": "none"}, "notes_on_the_results": {"notes": ["Two bands meet at the conduction bottom."]}, "run_times": {"this_property": ["r²SCAN+rVV10 single point with band energies, 6 runs (16 atoms, 16 k-points): from 22 s (bands at 24 k-points) to 78 s (bands at 320 k-points) on 16 vCPUs (AMD EPYC), summing to 5.1 min.", "r²SCAN+rVV10 single point with band energies (16 atoms, 16 k-points, bands at 1 k-point): 22 s on 4 vCPUs (AMD EPYC).", "BoltzTraP2, band interpolation and Boltzmann transport (16 atoms, 12 bands, 518 irreducible k-points): 9 s on 4 vCPUs (Intel Xeon).", "Together these used 83 vCPU-minutes."]}}